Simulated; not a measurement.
{"formula": "BaNb4O11", "space_group": "P6_322", "property": "surface energy and band edges", "of": {"face": "(1 0 -1 0)", "terminations": ["2 O, with Nb2O2 at 0.39 Å and 2 O at 0.79 Å beneath it as cut", "2 O, with BaNbO2 at 0.51 Å beneath it as cut"]}, "method": {"name": "r²SCAN on a slab", "program": "dft"}, "notes": ["The cut breaks 10.1 Nb–O (1.98 to 2.09 Å) and 2.5 Ba–O (2.61 Å) bonds per nm², for the two new faces together.", "The slab's two sides differ, so its energy and stress are their means, and any pair of numbers is in the order of the terminations.", "The slab is bare and stoichiometric. A learned potential (PET-OMat) chose its cut.", "The remaining notes are on the crystal's structure and ground state.", "In a wide-gap oxide of Ti, V, Nb, Ta, Mo or W, the gap in r²SCAN is typically 0 to 15% below the measured edge of absorption, by our tests."], "caution": "Some of these results are doubtful; see the notes after them.", "structure": {"cell": {"a": 6.335, "c": 12.458}, "sites": [["Ba", "2c", "1/3", "2/3", 0.25], ["Nb", "2d", "1/3", "2/3", 0.75], ["Nb", "6g", 0.6474, 0, 0], ["O", "4f", "1/3", "2/3", 0.0329], ["O", "6g", 0.2405, 0, 0], ["O", "12i", 0.0716, 0.437, 0.6519]], "relaxed_in": "r²SCAN", "starting_structure": "a calculated one from the Materials Project", "slab": {"atoms": 96, "thickness_A": 16.5, "surface_cell": {"a": 6.34, "b": 12.46, "gamma": 90.0}}}, "values": {"mean_surface_energy_J_per_m2": null, "ionisation_energy_eV": null, "electron_affinity_eV": null}, "ground_state": {"method": "r²SCAN", "program": "dft", "energy_above_hull_meV_per_atom": 22, "magnetic_order": "none"}, "notes_on_the_results": {"notes": ["As cut, the slab has an electric field inside, from a polar cut or from charge that passes between its sides, and it wasn't relaxed. Another termination of this face needn't have one. Such a field tilts a slab's levels, and makes its energy depend on its thickness. So its figures are unreliable, and none is given as a value."], "on_the_method": {"known_error": "None applies, since it gives no value."}}, "run_times": {"this_property": ["The learned potential PET-OMat, first guess at the structure, which DFT may not use (32 atoms): 12 s on 4 vCPUs (AMD EPYC).", "The learned potential PET-OMat, screening and relaxations of candidate slabs, 5 runs: from 3.4 min (at most 128 atoms, 1 face) to 11 min (at most 128 atoms, 9 faces) on 16 vCPUs, summing to 35 min.", "r²SCAN single point, 12 runs: from 18 s (96 atoms, 2 k-points, cell with vacuum) to 7.4 min (128 atoms, 36 k-points, cell with vacuum) on 16 vCPUs (AMD EPYC), summing to 24 min.", "r²SCAN single point, 3 runs: from 35 s (64 atoms, 2 k-points, cell with vacuum) to 68 s (32 atoms, 48 k-points) on 4 vCPUs (AMD EPYC), summing to 2.5 min.", "r²SCAN single point, 2 runs (32 atoms): 21 s (32 k-points) and 35 s (40 k-points) on 4 vCPUs.", "r²SCAN single point, 2 runs (128 atoms, 4 k-points, cell with vacuum): 81 to 87 s each on 16 vCPUs (AMD EPYC).", "r²SCAN relaxation in a fixed cell, 5 runs (cell with vacuum): from 46 s (64 atoms, 6 k-points, 7 steps) to 3.5 min (192 atoms, 4 k-points, 9 steps) on 16 vCPUs (AMD EPYC), summing to 8.7 min.", "r²SCAN single point with band energies, 3 runs (cell with vacuum): from 1.7 min (96 atoms, 8 k-points, bands at 14 k-points) to 5.1 min (160 atoms, 8 k-points, bands at 14 k-points) on 16 vCPUs (AMD EPYC), summing to 12 min.", "r²SCAN single point with band energies, 2 runs (32 atoms, bands at 1 k-point): 18 s (18 k-points) and 21 s (32 k-points) on 4 vCPUs (AMD EPYC).", "HSE06 single point with band energies (32 atoms, 18 k-points, bands at 2 k-points): 55 s on 16 vCPUs (AMD EPYC).", "HSE06 single point, 2 runs (2 k-points, cell with vacuum): 48 s (64 atoms) and 2.0 min (96 atoms) on 16 vCPUs (AMD EPYC).", "r²SCAN relaxation in a fixed cell, 2 runs (128 atoms, 4 k-points, cell with vacuum): 2.4 min (8 steps) and 2.7 min (9 steps) on 16 vCPUs (AMD EPYC).", "Together these used 25 vCPU-hours.", "These runs were for 6 cuts of its faces together."]}}